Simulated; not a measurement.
{"formula": "Cs4AuSb", "space_group": "C2/c", "property": "Mössbauer parameters", "of": {"nucleus": "121Sb"}, "method": {"name": "r²SCAN", "program": "dft", "known_error": "In our tests its isomer shifts missed 16 measured ones by 0.5 mm/s on average, and its quadrupole couplings missed 83 measured ones of various elements, three of them Sb's, by 10% in the median."}, "notes": ["The parameters are for atoms at rest. Velocities are for the γ ray of 37.13 keV. The coupling is eQVzz, for the ground level's tabulated quadrupole moment Q of −543 mb (Stone, IAEA, INDC(NDS)-0833, 2021).", "The isomer shift is against InSb, from the density at the nucleus by a straight line that is fitted to the measured shifts of 16 sites. In our tests that line put InSb itself at +0.47 mm/s, and not at zero. How well it ranks similar crystals hasn't been tested.", "Spin–orbit coupling is left out, which can move the gradients at and beside Au and Sb. In our tests it moved some heavy elements' by next to nothing, and Bi's in Bi₂Se₃ by over half.", "The remaining notes are on the crystal's structure and ground state.", "In an intermetallic compound, boride, carbide or silicide of a transition metal, the gap in r²SCAN can be too wide as well as too narrow."], "caution": "The crystal's structure or ground state is in some doubt; see the notes after the results.", "structure": {"cell": {"a": 10.834, "b": 16.862, "c": 7.016, "beta": 110.03}, "sites": [["Cs", "8f", 0.1244, 0.1734, 0.078], ["Cs", "8f", 0.19, 0.4345, 0.3402], ["Au", "4e", 0, -0.0037, 0.25], ["Sb", "4e", 0, 0.6393, 0.25]], "relaxed_in": "r²SCAN", "starting_structure": "a calculated one from the Alexandria database"}, "values": {"sites": {"Sb": {"isomer_shift_mm_per_s": 0.53, "quadrupole_coupling_mm_per_s": -2.74, "Vzz_1e21_V_per_m2": 6.26, "asymmetry": 0.52, "Vzz_axis": "at 68° to its shortest bond (to Cs)"}}}, "ground_state": {"method": "r²SCAN", "program": "dft", "energy_above_hull_meV_per_atom": 33, "magnetic_order": "none"}, "notes_on_the_results": {"notes": ["By Löwdin's projections, Sb's valence shell holds 1.65 s and 3.91 p electrons, of which the p orbital along the axis of Vzz holds 1.31 electrons, and the two across it 1.30 each on average. These counts move charge from anions to cations, so they compare only between sites with like neighbours, and to about 0.03 electron. In our tests an imbalance of under 0.2 electron followed the gradient poorly. In a few test crystals an s electron was worth about −19 mm/s of shift, and a p electron +1.", "The remaining notes are on the crystal's structure and ground state.", "The crystal's relaxation moved far from the starting structure."]}, "run_times": {"this_property": ["r²SCAN single point with electric field gradients (12 atoms, 80 k-points): 10 s on 16 vCPUs (Intel Xeon).", "r²SCAN single point (12 atoms, 80 k-points): 18 s on 16 vCPUs (Intel Xeon).", "Together these used 7.5 vCPU-minutes."]}}